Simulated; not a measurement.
{"film": "CuAl2", "face": "θ-CuAl₂(001)", "precursor": "Cu(acac)2", "co_reactants": ["Al(CH3)3"], "abbreviations": {"Hacac": "acetylacetone (enol), C5H8O2", "acac": "acetylacetonate, C5H7O2"}, "about": "A calculated cycle of thermal atomic layer deposition (ALD), in growth on one face of the film itself, so it says nothing of nucleation on another material. Its values are calculated, and use a measurement only where they say so. The precursor and the process may never have been tried, and volatility wasn't calculated. * marks an adsorbed species, (g) a gas and (s) a solid. Formulas show which atoms are joined, and no multiple bonds.", "caveat": "In rev-vdW-DF2's tests of this slab with Cl, CO and an adatom, a finer k-mesh than the energies' moved an energy of adsorption by up to 0.07 eV (5.8%), a wider cell (where the site was the same) by 0.02 eV (1.8%), and more held layers by 0.10 eV (8.0%), where the percentages are of those energies' mean size. The film is taken to be this form of the crystal, though it may grow in another, or be amorphous.", "series": ["Thermal ALD on θ-CuAl₂(001) with Al(CH3)3, in which the metal's precursor changes", "Thermal ALD on θ-CuAl₂(001) from Cu(acac)2, in which the co-reactant changes", "Thermal ALD from Cu(acac)2 and Al(CH3)3, in which the film or its face changes"], "conditions": "Cu(acac)2 at 10 Pa for 2 s, then Al(CH3)3 at 100 Pa for 10 s, each followed by 5 s in vacuum. Single Al(CH3)3 units are in equilibrium with larger molecules, which are taken to land as such units with no barrier.", "method": {"slab": "The slab was cut from the crystal at rev-vdW-DF2's lattice (a = 6.044, c = 4.870 Å), and is 7.1 Å thick, with its lowest 55% of atoms held and Al outermost. In rev-vdW-DF2 it had the lowest surface energy of 29 endings of 9 low-index faces that aren't polar, each in its smallest cell, at chemical potentials midway between those of the film's equilibria with its two neighbouring solids.", "dft": "Plane-wave PAW DFT in our DFT code. Each adsorbed fragment and each step was calculated alone on a slab about 11 to 14 Å wide. Learned potentials proposed poses and paths, and rev-vdW-DF2 gave the structures and the adsorbates' harmonic vibrations. r²SCAN+rVV10, optB88-vdW and RPBE are single points on those. optB88-vdW is close kin to rev-vdW-DF2, so their agreement shows little. RPBE has no dispersion, and can leave a molecule unbound on those structures, which acts as a false barrier to its landing, so its kinetics means little for bulky precursors.", "network": "The steps were listed by rule: the loss of each ligand, the scissions of small fragments, chosen transfers of H and of ligands, and the ways to volatile products. A step outside that list may be faster. A metal complex or silane that any of our cycles doses is taken only in the pose in which it lands, even where a step makes it on the face. Some have a form that is lower by 0.2 to about 2 eV, so such a step can be far too slow. A larger ligand breaks down only by the one or two routes that a rough search with the learned potential PET-MAD found easiest, and takes H in one order. That choice matters: for one Ru precursor, adding other cycles' carbon fragments cut the growth 7 to 600 times, and the precursor's own deposition thousands of times. The co-reactant by itself runs on all this cycle's steps, which depend on the precursor's ligands, so its own deposit, and whether growth counts as self-limited, can differ greatly between cycles on one face.", "rates": "Harmonic transition-state theory, on the adsorbates' own modes less a saddle's lowest, with those under 50 cm⁻¹ raised to that, and ideal gases with their full entropy. There's no tunnelling, and equivalent paths count once. Diffusion and a molecule's landing in its adsorbed state are assumed to have no barrier. An atom joins or leaves a solid, with no barrier, as a bare adatom. On a flat face a lone one usually lies well above the solid, so the last ligand may leave more easily at a real step or island. A metal atom can also do so with one of the face's O, as at a kink, and in a further run with one halogen. Either can give etching, which may or may not be real. Where DFT's layers of a compound film's own elements, or of Al or Zn, gather into islands, atoms also pass straight between those and the solids, which can speed etching as well as growth, though a step's values are a lone adatom's. Other atoms first have to leave theirs.", "simulation": "Our own mean-field rate equations, with 15 sites a nm² and nothing fitted to measurements, ran from the clean face for up to 100 cycles. Residues can go on building up for thousands, so even a growth that isn't marked as still changing may later fall, or stop. By-products never return, one with a metal, Si or B but no C or H leaves no faster than its vapour pressure in that functional allows (where it isn't also a reactant, and the calculated solids and 100 Pa of O2 can make it up; RPBE's is often many powers of ten above the others', and can give false etching), and the face keeps its structure. In a cycle, residues stay on top and block the face, and a solid that their chemical potentials favour is only noted. The precursor was also run by itself, on the steps that all its cycles on this face share, and once more with its metal's carbides, nitrides, oxides and phosphides free to grow and one atomic layer of the film within reach. Any carbon of its own can also become graphite, with no barrier, in a third such run, and in no other. In those three its own O, and its N except on a nitride, are crowded as its other fragments are. No other solid has a surface of its own, so the model can miss the growth of an oxide that ends a real window. The cycles ended sooner only where they repeated exactly, or were very slow to integrate. Any others are marked as still changing if their deposit varied by over 5% plus 0.005 atoms a nm² in the last 30, unless they swing. A swing's mean can depend on the time steps. The metal and each calculated compound of the film's two elements can grow, with no barrier to nucleation or to mixing, though a bare metal atom reaches a compound only through its pure solid, and one atomic layer of the earlier film can react in each cycle, or in the whole of a reactant's run by itself. Many windows rest on that depth. Bare foreign adatoms that are under 1e-20 a site name no solid, unless the face also holds islands of them, or bare carbon chains.", "crowding": "A fragment's binding weakens as in DFT's layers of it, or of one with the same two or more atoms other than H, and steeply beyond the densest, which a small cell can make too sharp for a large ligand. Any other, and NH3, is raised by the layer's spreading pressure times its van der Waals footprint, and if it's volatile by at most its binding. Any attraction in DFT's layers is left out, unless single atoms gather into islands. A gas with a calculated vapour pressure counts as volatile above 1e-4 Pa, a sharp switch that can itself start or stop the growth. Only this cycle's own layers lend their curves, so another cycle on this face may crowd the same fragment differently. A molecule that may lie on top of the layer takes almost no room, so one that evaporates slowly can pile up past a layer. A metal complex's saddle is raised as its reactants are, and any other by the mean of its two sides. There are no hydrogen bonds between unlike species, so NH3 and H2O are hindered too much. In 5678 of our rev-vdW-DF2 calculations of a fragment or a saddle in a layer of another, made after this rule was chosen, the mean rise was 0.52 eV, and 0.80 eV by this rule, whose mean error was 0.50 eV (77% of the rises' mean size). 40% of those layers were of O, CO, Cl or F, and 75% on pure metals. A full layer can jam, since a step's products need their whole size in it, which can give a false lack of growth. Growth can be very sensitive to those sizes: making one residue 7% smaller cut one cycle's a hundredfold, and giving fragments that differ only in H their own sizes, in place of one, moved some onsets by over 200 K, in several functionals alike. The model also assumes that H crowds only H, that bare metal atoms crowd only each other, that a co-reactant's own O, N, halogen, Si, B, Al or Zn species crowd only each other (but for O beside a halide or oxide precursor), and that all the rest crowd each other. In DFT's layers those groups do crowd each other. The assumption stands in for a real layer's defects and for reactions on top of it, so the groups' amounts can add up to more than a real face holds. One further run has a single group. Where a layer was calculated in two cells, and its lone fragment binds more strongly in the wider one than in the narrower, that gain is left out, as is any smaller repulsion."}, "checks_against_measurements": ["This model missed our pass mark against published processes (70% of each outcome right, and temperatures within 50 K, better than guessing their median and 75% in order). So did an earlier version, whose cases guided its changes. It ran at its own doses, on flat faces, and is fitted to no case, but wasn't built blind to any. Growth counted, self-limited or not, at any temperature that the paper tried, unless one foreign solid stayed favoured. The figures are rev-vdW-DF2's. Its new cases are too few for a pass. Of 6 processes that grew the metal, it grew it in 3, but all of those are just old cases with one more dose. In 6 that grew an oxide or a nitride, it grew no metal, but nothing else either. For 7 precursors, its temperatures of decomposition were a mean 219 K from the published ones (42% of the absolute temperature; +162 K with its sign), or 120 K (23%; +40 K) if their carbon can become graphite, against 85 K for guessing their median. Many of the published ones are only upper bounds, and one is disputed. On the old cases, which are no test of the changes, it grew the metal in 19 of the 24 that did (RPBE in 4, and rev-vdW-DF2 in 2 if every adsorbate crowds every other), and wrongly in 3 of the 11 that didn't. It was off by 78 K (16%; +58 K) in 18 lowest reported temperatures of growth, against 47 K for guessing, and by 267 K (50%; +255 K) in 8 of decomposition, or 126 K (24%; +37 K) with graphite, against 86 K. Temperatures outside 50 to 650 °C count as those ends, and without graphite 9 of the 15 precursors didn't decompose below 650 °C. Most of the processes that grew the metal burn the ligands of Ru, Rh or Ir, and none confirms the model's growth from a chloride, or of a silicide or an aluminide.", "Against the tabulated enthalpies of 26 whole reactions of 12 precursors (halides, carbonyls and RuO₄), for each molecule of precursor, the mean absolute error was 1.57 eV (47% of the mean size) in rev-vdW-DF2, 1.59 (47%) in r²SCAN+rVV10, 1.94 (57%) in optB88-vdW and 1.76 (52%) in RPBE. Every one was too far uphill in every method, so the methods' spread doesn't show this error. VASP repeated three of them in all but RPBE, and was a further 0.05 to 0.36 eV uphill (2% to 13% of the error). In rev-vdW-DF2, 93 differences between them of over 0.3 eV (5.1 on average) were 15% off, and 95% had the right sign. So rev-vdW-DF2 missed our pass mark (0.5 eV and 15%). For 3 that burn two precursors' ligands, the mean absolute error was 5.53 eV (8.9% of the mean size) in rev-vdW-DF2, 4.46 (7.1%) in r²SCAN+rVV10, 5.67 (9.1%) in optB88-vdW and 4.88 (7.8%) in RPBE. So rev-vdW-DF2 missed our pass mark (the same).", "Against 15 barriers of small molecules on Ru, Rh, Ir and NiAl, derived from measurements (three are those of functionals that match molecular beams, one of them RPBE), the mean absolute error was 0.41 eV (46% of the mean size) in rev-vdW-DF2, 0.50 (55%) in r²SCAN+rVV10, 0.35 (39%) in optB88-vdW and 0.16 (18%) in RPBE. On average rev-vdW-DF2 put the 7 from the gas 0.56 eV (77%) too low, the 5 splittings on the surface 0.29 eV (31%) too low and the 3 recombinations 0.28 eV (22%) too high. In rev-vdW-DF2, 29 differences between them of over 0.2 eV (0.87 on average) were 58% off, and 86% had the right sign. So rev-vdW-DF2 missed our pass mark (0.2 eV and 25%, with differences under 50% off and 85% right in sign). RPBE met it. Trends between faces are barely tested. No measured case had a halogen, a precursor or a large ligand, or was on Mo or a silicide.", "Against 9 binding energies of H, O and small molecules on Ru, Rh and Ir, derived from measurements, the mean absolute error was 0.33 eV (29% of the mean size) in rev-vdW-DF2, 0.49 (43%) in r²SCAN+rVV10, 0.33 (29%) in optB88-vdW and 0.29 (25%) in RPBE. In rev-vdW-DF2, all of them were too strong. RPBE's error is mostly that of NH₃ and two alkanes, which it binds too weakly or not at all. In rev-vdW-DF2, 7 differences between them of over 0.2 eV (0.61 on average) were 25% off, and 100% had the right sign. So rev-vdW-DF2 missed our pass mark (0.2 eV and 25%, with differences under 50% off and 85% right in sign). Trends between faces are barely tested. No measured case had a halogen, a precursor or a large ligand, or was on Mo or a compound."], "this_network": {"fragments": 72, "steps": {"with a saddle": 98, "dropped, since a fragment of theirs falls apart by itself": 1}, "layers": 14}, "how_steps_are_given": "Each functional's list is the reaction energy and the barrier (electronic, in eV), and log10 of the rate constant per second at 200, 300 and 400 °C. All are for the bare face, and count from reactants that lie apart, so crowding changes them. A rate is the constant times each reactant's coverage, and a landing's is for one site at its dose's pressure. The bonds and the prefactor are rev-vdW-DF2's, and the prefactor goes with the electronic barrier at 300 °C. The lists of fastest steps rank only scissions, chosen transfers and desorption, and not additions or most other reverse steps, which may be faster.", "cycle": {"simulation": "rev-vdW-DF2's at 400 °C", "outcome": "the cycles deposit an excess of the co-reactant's metal, with solid Al2O3 favoured; the co-reactant by itself, from the clean face, goes on depositing its own metal", "route": "A closed route for one unit of film, which doesn't run at any useful rate. It's pieced together from the commonest steps in any of that simulation's cycles, with a preference for taking up a co-reactant and for ordinary by-products.", "net": {"reaction": "Cu(acac)2(g) + 28/9 Al(CH3)3(g) → CuAl2(s) + 10/9 Al(acac)(CH3)2(g) + 8/9 CH2CCHCCH(g) + 16/9 CO(g) + 4/3 H2(g) + 16/3 CH4(g)", "electronic energy, and free energy at 200, 300 and 400 °C with each gas at 1 bar, in eV": {"rev-vdW-DF2": [-0.2, -4.09, -4.8, -5.5], "r²SCAN+rVV10": [0.29, -3.6, -4.31, -5.01], "optB88-vdW": [-0.02, -3.9, -4.61, -5.32], "RPBE": [-0.58, -4.47, -5.18, -5.88]}, "agreement": "The functionals agree on the sign at 300 °C, where they differ by up to 0.87 eV, or 18% of its mean size.", "by_other_methods": {"about": "Enthalpy at 298 K, partly from measurement. The gases and the solid's free atoms are in each method, in Gaussians, with rev-vdW-DF2's vibrations. The atoms condense by their elements' measured enthalpies of sublimation (CRC Handbook, 2000), and a compound forms from its elements in rev-vdW-DF2. It has no spin–orbit coupling, whose lowering of a heavy atom would put deposition further downhill. No rate or simulation uses it. Against the tabulated enthalpies of 12 reductions of gaseous halides and oxides by H₂, the mean absolute error was 0.46 eV (20% of the mean size) in ωB97M-V, 0.55 (23%) in ωB97M(2) and 0.35 (15%) in CCSD(T). So ωB97M-V missed our pass mark (0.5 eV and 15%). On the 26 reactions by which the slabs' methods were checked, the mean absolute error was 0.72 eV (21% of the mean size) in ωB97M-V, 0.85 (25%) in ωB97M(2) and 0.32 (9.4%) in CCSD(T). On the 3 that burn ligands, the mean absolute error was 1.68 eV (2.7% of the mean size) in ωB97M-V, 1.68 (2.7%) in ωB97M(2) and 0.32 (2.1%) in CCSD(T) (on the 1 that gave a value). No scored case had Rh or Ir.", "enthalpy_at_25_°C_eV": {"ωB97M-V": -0.45, "ωB97M(2)": -0.77}}}, "doses": [{"dose": "Cu(acac)2", "sum": "10/9 Al(s) + Cu(acac)2(g) + 4/9 Al* → 1/9 Cu9Al4(s) + 10/9 Al(acac)* + 8/9 CH2CCHCCH(g) + 4/3 H2(g) + 16/9 O*", "steps": [{"step": "Cu(acac)2(g) → Cu(acac)2*", "rev-vdW-DF2": [-4.62, 0.0, 3.7, 3.7, 3.6], "r²SCAN+rVV10": [-4.73, 0.0, 3.7, 3.7, 3.6], "optB88-vdW": [-4.96, 0.0, 3.7, 3.7, 3.6], "RPBE": [-2.21, 0.0, 3.7, 3.7, 3.6]}, {"step": "Cu(acac)2* → Cu(acac)* + acac*, with no saddle by assumption", "note": "Many starts of Cu(acac)2* fell apart as they relaxed on the learned potential PET-MAD, so the simulation lets it split and rejoin with no saddle, beside any path that has one. DFT didn't test that.", "reaction_energy_eV": {"rev-vdW-DF2": -1.49, "r²SCAN+rVV10": -1.41, "optB88-vdW": -1.62, "RPBE": -1.33}}, {"step": "Cu(acac)* → Cu* + acac*", "rev-vdW-DF2": [-0.25, 0.25, 10.2, 10.6, 11.0], "r²SCAN+rVV10": [-0.4, 0.32, 9.5, 10.1, 10.5], "optB88-vdW": [-0.21, 0.32, 9.5, 10.1, 10.5], "RPBE": [-0.21, 0.23, 10.5, 10.9, 11.2], "bonds_at_the_saddle": "Cu–O 3.19 Å", "log10_prefactor": 12.9}, {"step": "acac* → CH3CCHC(CH3)O* + O*", "times": "8/9", "rev-vdW-DF2": [-1.26, 0.16, 11.9, 12.2, 12.4], "r²SCAN+rVV10": [-1.34, 0.15, 12.0, 12.3, 12.5], "optB88-vdW": [-1.3, 0.14, 12.2, 12.4, 12.6], "RPBE": [-1.32, 0.07, 12.9, 13.0, 13.1], "bonds_at_the_saddle": "C–O 1.92 Å", "log10_prefactor": 13.6}, {"step": "CH3CCHC(CH3)O* → CH3CCHCCH3* + O*", "times": "8/9", "rev-vdW-DF2": [-1.26, 0.32, 10.3, 10.8, 11.2], "r²SCAN+rVV10": [-1.27, 0.38, 9.7, 10.3, 10.8], "optB88-vdW": [-1.4, 0.19, 11.7, 12.0, 12.2], "RPBE": [-1.22, 0.32, 10.3, 10.8, 11.2], "bonds_at_the_saddle": "C–O 2.04 Å", "log10_prefactor": 13.6}, {"step": "CH3CCHCCH3* → CH3CCHCCH2* + H*", "times": "8/9", "rev-vdW-DF2": [0.12, 1.14, 2.0, 3.9, 5.2], "r²SCAN+rVV10": [0.16, 1.11, 2.4, 4.2, 5.5], "optB88-vdW": [0.07, 1.17, 1.8, 3.7, 5.0], "RPBE": [0.11, 1.24, 1.0, 3.1, 4.5], "bonds_at_the_saddle": "C–H 1.87 Å", "log10_prefactor": 14.0}, {"step": "CH3CCHCCH2* → CH2CCHCCH2* + H*", "times": "8/9", "rev-vdW-DF2": [0.58, 1.03, 2.9, 4.5, 5.7], "r²SCAN+rVV10": [0.68, 1.08, 2.4, 4.1, 5.4], "optB88-vdW": [0.55, 1.03, 2.9, 4.5, 5.7], "RPBE": [0.72, 1.17, 1.4, 3.3, 4.7], "bonds_at_the_saddle": "C–H 1.79 Å", "log10_prefactor": 13.6}, {"step": "CH2CCHCCH2* → CH2CCHCCH* + H*", "times": "8/9", "rev-vdW-DF2": [0.7, 1.12, 2.8, 4.7, 6.0], "r²SCAN+rVV10": [0.72, 1.2, 1.9, 3.9, 5.4], "optB88-vdW": [0.63, 1.11, 2.9, 4.7, 6.0], "RPBE": [0.68, 1.17, 2.2, 4.2, 5.6], "bonds_at_the_saddle": "C–H 1.78 Å", "log10_prefactor": 14.5}, {"step": "CH2CCHCCH* → CH2CCHCCH(g)", "times": "8/9", "rev-vdW-DF2": [3.44, 3.44, -15.9, -9.6, -5.2], "r²SCAN+rVV10": [3.66, 3.66, -18.3, -11.6, -6.9], "optB88-vdW": [3.5, 3.5, -16.7, -10.2, -5.7], "RPBE": [2.43, 2.43, -5.2, -0.7, 2.3], "log10_prefactor": 20.6}, {"step": "Al(s) → Al*", "times": "10/9", "reaction_energy_eV": {"rev-vdW-DF2": 0.06, "r²SCAN+rVV10": 0.16, "optB88-vdW": 0.0, "RPBE": 0.04}}, {"step": "Al* + acac* → Al(acac)*", "times": "10/9", "note": "Its top is the highest of several saddles.", "rev-vdW-DF2": [0.39, 1.02, 2.3, 4.2, 5.5], "r²SCAN+rVV10": [0.44, 1.2, 0.3, 2.6, 4.1], "optB88-vdW": [0.34, 1.01, 2.4, 4.3, 5.6], "RPBE": [0.58, 1.2, 0.3, 2.6, 4.1], "bonds_at_the_saddle": "Al–O 2.36 Å", "log10_prefactor": 13.1}, {"step": "2 H* → H2*", "times": "4/3", "rev-vdW-DF2": [0.13, 0.76, 5.3, 6.6, 7.6], "r²SCAN+rVV10": [0.1, 0.66, 6.5, 7.6, 8.4], "optB88-vdW": [0.22, 0.9, 3.9, 5.5, 6.6], "RPBE": [0.07, 0.81, 4.8, 6.2, 7.2], "bonds_at_the_saddle": "H–H 1.10 Å", "log10_prefactor": 13.3}, {"step": "H2* → H2(g)", "times": "4/3", "rev-vdW-DF2": [0.05, 0.05, 11.3, 11.2, 11.2], "r²SCAN+rVV10": [0.05, 0.05, 11.3, 11.3, 11.2], "optB88-vdW": [0.06, 0.06, 11.2, 11.1, 11.1], "RPBE": [-0.01, 0.0, 12.0, 11.8, 11.6], "log10_prefactor": 11.7}, {"step": "Cu* → Cu(s)", "reaction_energy_eV": {"rev-vdW-DF2": -0.4, "r²SCAN+rVV10": -0.4, "optB88-vdW": -0.36, "RPBE": -0.32}}, {"step": "9/4 Cu(s) + Al* → 1/4 Cu9Al4(s)", "times": "4/9", "reaction_energy_eV": {"rev-vdW-DF2": -0.75, "r²SCAN+rVV10": -0.91, "optB88-vdW": -0.67, "RPBE": -0.72}}]}, {"dose": "Al(CH3)3", "sum": "1/9 Cu9Al4(s) + 10/9 Al(acac)* + 28/9 Al(CH3)3(g) + 16/9 O* → CuAl2(s) + 10/9 Al(s) + 10/9 Al(acac)(CH3)2(g) + 4/9 Al* + 16/9 CO(g) + 16/3 CH4(g)", "steps": [{"step": "Al(CH3)3(g) → Al(CH3)3*", "times": "28/9", "rev-vdW-DF2": [-0.98, 0.0, 5.0, 4.9, 4.9], "r²SCAN+rVV10": [-1.14, 0.0, 5.0, 4.9, 4.9], "optB88-vdW": [-1.03, 0.0, 5.0, 4.9, 4.9], "RPBE": [-0.21, 0.0, 2.3, 2.1, 2.0]}, {"step": "Al(CH3)3* → Al(CH3)2* + CH3*", "times": "28/9", "rev-vdW-DF2": [-0.06, 0.16, 9.7, 10.0, 10.2], "r²SCAN+rVV10": [-0.05, 0.1, 10.4, 10.6, 10.7], "optB88-vdW": [-0.02, 0.23, 9.0, 9.4, 9.7], "RPBE": [-0.09, 0.29, 8.4, 8.9, 9.3], "bonds_at_the_saddle": "Al–C 2.66 Å", "log10_prefactor": 11.5}, {"step": "Al(CH3)2* → Al(CH3)* + CH3*", "times": "28/9", "rev-vdW-DF2": [-0.16, 0.08, 12.0, 12.1, 12.2], "r²SCAN+rVV10": [-0.07, 0.15, 11.3, 11.6, 11.8], "optB88-vdW": [-0.19, 0.06, 12.2, 12.3, 12.4], "RPBE": [-0.34, 0.05, 12.3, 12.4, 12.5], "bonds_at_the_saddle": "Al–C 2.68 Å", "log10_prefactor": 12.8}, {"step": "Al(acac)* + CH3* → Al(acac)(CH3)*", "times": "10/9", "rev-vdW-DF2": [-0.79, 6.5, 7.7, 8.5], "r²SCAN+rVV10": [-0.96, 0.5, 7.7, 8.7, 9.4], "optB88-vdW": [-0.73, 0.8, 4.5, 6.0, 7.1], "RPBE": [-0.91, 0.2, 10.9, 11.3, 11.6], "bonds_at_the_saddle": "Al–C 2.59 Å", "log10_prefactor": 13.1}, {"step": "Al(acac)(CH3)* + CH3* → Al(acac)(CH3)2*", "times": "10/9", "rev-vdW-DF2": [0.14, 0.6, 5.1, 6.2, 7.0], "r²SCAN+rVV10": [0.19, 0.45, 6.7, 7.6, 8.1], "optB88-vdW": [0.14, 0.65, 4.5, 5.7, 6.6], "RPBE": [0.32, 0.96, 1.3, 3.1, 4.3], "bonds_at_the_saddle": "Al–C 2.72 Å", "log10_prefactor": 11.5}, {"step": "Al(acac)(CH3)2* → Al(acac)(CH3)2(g)", "times": "10/9", "rev-vdW-DF2": [1.95, 1.95, 0.0, 3.6, 6.0], "r²SCAN+rVV10": [1.99, 1.99, -0.4, 3.2, 5.7], "optB88-vdW": [2.14, 2.14, -2.0, 1.9, 4.6], "RPBE": [0.24, 0.24, 13.0, 13.1, 13.1], "log10_prefactor": 20.7}, {"step": "CH3* → CH2* + H*", "times": "16/9", "rev-vdW-DF2": [-0.02, 1.47, -2.2, 0.3, 2.0], "r²SCAN+rVV10": [-0.15, 1.42, -1.6, 0.7, 2.4], "optB88-vdW": [-0.06, 1.52, -2.7, -0.1, 1.7], "RPBE": [0.11, 1.64, -4.0, -1.2, 0.8], "bonds_at_the_saddle": "C–H 1.74 Å", "log10_prefactor": 13.2}, {"step": "CH2* → CH* + H*", "times": "16/9", "rev-vdW-DF2": [0.39, 1.38, 0.3, 2.6, 4.2], "r²SCAN+rVV10": [0.57, 1.6, -2.0, 0.7, 2.6], "optB88-vdW": [0.3, 1.38, 0.3, 2.6, 4.2], "RPBE": [0.38, 1.42, -0.2, 2.2, 3.9], "bonds_at_the_saddle": "C–H 1.60 Å", "log10_prefactor": 14.7}, {"step": "CH* → C* + H*", "times": "16/9", "rev-vdW-DF2": [1.11, 2.21, -8.6, -4.7, -2.0], "r²SCAN+rVV10": [1.32, 2.46, -11.2, -6.9, -3.9], "optB88-vdW": [1.06, 2.19, -8.4, -4.6, -1.9], "RPBE": [1.08, 2.26, -9.1, -5.2, -2.4], "bonds_at_the_saddle": "C–H 1.74 Å", "log10_prefactor": 14.7}, {"step": "C* + O* → CO*", "times": "16/9", "rev-vdW-DF2": [2.1, 2.48, -13.2, -8.5, -5.3], "r²SCAN+rVV10": [2.29, 2.44, -12.7, -8.1, -5.0], "optB88-vdW": [2.22, 2.59, -14.3, -9.5, -6.1], "RPBE": [2.15, 2.65, -14.9, -10.0, -6.5], "bonds_at_the_saddle": "C–O 1.87 Å", "log10_prefactor": 13.3}, {"step": "CO* → CO(g)", "times": "16/9", "rev-vdW-DF2": [0.82, 0.82, 8.5, 10.0, 10.9], "r²SCAN+rVV10": [0.8, 0.8, 8.7, 10.1, 11.1], "optB88-vdW": [0.87, 0.87, 7.9, 9.5, 10.5], "RPBE": [0.22, 0.22, 13.0, 13.1, 13.1], "log10_prefactor": 17.1}, {"step": "Al(CH3)* + H* → Al* + CH4*", "times": "16/3", "rev-vdW-DF2": [-0.4, 1.43, -3.0, -0.4, 1.5], "r²SCAN+rVV10": [-0.33, 1.56, -4.5, -1.6, 0.5], "optB88-vdW": [-0.36, 1.45, -3.3, -0.6, 1.3], "RPBE": [-0.51, 1.43, -3.1, -0.4, 1.4], "bonds_at_the_saddle": "Al–C 2.23 Å, C–H 1.48 Å", "log10_prefactor": 12.2}, {"step": "1/14 Cu9Al4(s) + Al* → 9/14 CuAl2(s)", "times": "14/9", "reaction_energy_eV": {"rev-vdW-DF2": -0.19, "r²SCAN+rVV10": -0.25, "optB88-vdW": -0.14, "RPBE": -0.15}}, {"step": "Al* + CH3* → Al(CH3)*", "times": "20/9", "rev-vdW-DF2": [0.18, 0.5, 7.0, 7.9, 8.6], "r²SCAN+rVV10": [0.04, 0.48, 7.3, 8.1, 8.7], "optB88-vdW": [0.23, 0.55, 6.5, 7.5, 8.2], "RPBE": [0.16, 0.61, 5.9, 7.0, 7.7], "bonds_at_the_saddle": "Al–C 2.38 Å", "log10_prefactor": 12.3}, {"step": "CH4* → CH4(g)", "times": "16/3", "rev-vdW-DF2": [0.12, 0.12, 11.3, 11.4, 11.4], "r²SCAN+rVV10": [0.12, 0.12, 11.3, 11.4, 11.4], "optB88-vdW": [0.15, 0.15, 11.0, 11.1, 11.1], "RPBE": [-0.05, 0.0, 13.0, 12.8, 12.6], "log10_prefactor": 12.4}, {"step": "Al* → Al(s)", "times": "10/9", "reaction_energy_eV": {"rev-vdW-DF2": -0.06, "r²SCAN+rVV10": -0.16, "optB88-vdW": 0.0, "RPBE": -0.04}}]}]}, "competing_reactions": {"fastest_steps_of_each_reactant_and_ligand": {"Cu(acac)2*": [{"step": "Cu(acac)2* → Cu(acac)* + acac*, with no saddle by assumption", "values": "as above"}, {"step": "Cu(acac)2* → Cu(acac)* + acac*", "rev-vdW-DF2": [-1.49, 0.43, 8.3, 9.1, 9.7], "r²SCAN+rVV10": [-1.41, 0.55, 7.1, 8.1, 8.8], "optB88-vdW": [-1.62, 0.45, 8.2, 9.0, 9.6], "RPBE": [-1.33, 0.27, 10.0, 10.5, 10.9], "bonds_at_the_saddle": "Cu–O 2.38 Å", "log10_prefactor": 12.9}, {"step": "Cu(acac)2* → Cu(CH3C(O)CHC(CH2)O)(acac)* + H*", "rev-vdW-DF2": [-0.53, 1.11, 3.1, 4.9, 6.2], "r²SCAN+rVV10": [-0.35, 1.38, 0.3, 2.6, 4.2], "optB88-vdW": [-0.65, 1.16, 2.6, 4.5, 5.8], "RPBE": [-0.37, 0.87, 5.7, 7.1, 8.0], "bonds_at_the_saddle": "C–H 1.62 Å", "log10_prefactor": 14.7}, {"step": "Cu(acac)2* → Cu(acac)2(g)", "rev-vdW-DF2": [4.62, 4.62, -29.0, -20.4, -14.5], "r²SCAN+rVV10": [4.73, 4.73, -30.2, -21.4, -15.3], "optB88-vdW": [4.96, 4.96, -32.6, -23.4, -17.0], "RPBE": [2.21, 2.21, -3.3, 0.8, 3.6], "log10_prefactor": 20.2}], "Al(CH3)3*": [{"step": "Al(CH3)3* → Al(CH3)2* + CH3*", "values": "as above"}, {"step": "Al(CH3)3* → Al(CH3)3(g)", "rev-vdW-DF2": [0.98, 0.98, 7.4, 9.1, 10.2], "r²SCAN+rVV10": [1.14, 1.14, 5.8, 7.7, 9.1], "optB88-vdW": [1.03, 1.03, 6.9, 8.7, 9.9], "RPBE": [0.21, 0.21, 13.0, 13.1, 13.1], "log10_prefactor": 17.7}], "acac*": [{"step": "acac* → CH3CCHC(CH3)O* + O*", "values": "as above"}, {"step": "acac* → CH3C(O)CHC(CH2)O* + H*", "rev-vdW-DF2": [-0.05, 1.12, 2.3, 4.1, 5.3], "r²SCAN+rVV10": [0.03, 1.3, 0.5, 2.5, 4.0], "optB88-vdW": [-0.07, 1.08, 2.8, 4.5, 5.7], "RPBE": [0.06, 1.22, 1.3, 3.2, 4.6], "bonds_at_the_saddle": "C–H 1.75 Å", "log10_prefactor": 14.0}], "CH3*": [{"step": "CH3* → CH2* + H*", "values": "as above"}, {"step": "CH3* → CH3(g)", "rev-vdW-DF2": [2.27, 2.27, -7.6, -3.6, -0.8], "r²SCAN+rVV10": [2.11, 2.11, -5.8, -2.1, 0.4], "optB88-vdW": [2.3, 2.3, -7.8, -3.8, -1.0], "RPBE": [1.95, 1.95, -4.1, -0.8, 1.6], "log10_prefactor": 16.4}]}, "the_precursor_alone": {"about": "One dose and purge of the precursor on the clean face at 400 °C, in rev-vdW-DF2's simulation.", "gases_given_off_less_taken_up_per_nm2": {"H2(g)": 12, "CH2CCHCCH(g)": 8.2, "Cu(acac)2(g)": -5.2}, "left_on_each_nm2": {"O*": 16, "Al(acac)*": 2.3, "Al*": 0.73, "Cu*": 0.18}, "one_of_its_routes": "3 CuAl2(s) + Cu(acac)2(g) → 4 CuAl(s) + 2 Al(acac)*", "steps": [{"step": "Cu(acac)2(g) → Cu(acac)2*", "values": "as above"}, {"step": "Cu(acac)2* → Cu(acac)* + acac*, with no saddle by assumption", "values": "as above"}, {"step": "Cu(acac)* → Cu* + acac*", "values": "as above"}, {"step": "Cu* → Cu(s)", "values": "as above"}, {"step": "CuAl2(s) → CuAl(s) + Al*", "times": "3", "reaction_energy_eV": {"rev-vdW-DF2": 0.12, "r²SCAN+rVV10": 0.16, "optB88-vdW": 0.06, "RPBE": 0.08}}, {"step": "Al* + acac* → Al(acac)*", "times": "2", "values": "as above"}, {"step": "Cu(s) + Al* → CuAl(s)", "reaction_energy_eV": {"rev-vdW-DF2": -0.51, "r²SCAN+rVV10": -0.64, "optB88-vdW": -0.46, "RPBE": -0.46}}]}, "by_thermodynamics": {"about": "Each reactant's most favourable overall reaction by itself or with the film, whatever its rate, among the calculated solids and this network's gases, by rev-vdW-DF2's free energy at 300 °C.", "Cu(acac)2": {"reaction": "17 CuAl2(s) + Cu(acac)2(g) → 4/3 Al2O3(s) + 10/3 Al4C3(s) + 18 CuAl(s) + 7 H2(g)", "electronic energy, and free energy at 200, 300 and 400 °C with each gas at 1 bar, in eV": {"rev-vdW-DF2": [-17.34, -20.57, -20.88, -21.2], "r²SCAN+rVV10": [-19.8, -23.02, -23.34, -23.66], "optB88-vdW": [-19.95, -23.18, -23.49, -23.81], "RPBE": [-11.14, -14.36, -14.67, -14.99]}, "agreement": "The functionals agree on the sign at 300 °C, where they differ by up to 8.82 eV, or 43% of its mean size."}, "Al(CH3)3": {"reaction": "3 CuAl2(s) + Al(CH3)3(g) → Al4C3(s) + 3 CuAl(s) + 9/2 H2(g)", "electronic energy, and free energy at 200, 300 and 400 °C with each gas at 1 bar, in eV": {"rev-vdW-DF2": [-0.13, -2.18, -2.44, -2.7], "r²SCAN+rVV10": [-0.29, -2.34, -2.6, -2.87], "optB88-vdW": [-0.52, -2.57, -2.83, -3.1], "RPBE": [1.31, -0.74, -1.0, -1.27]}, "agreement": "The functionals agree on the sign at 300 °C, where they differ by up to 1.83 eV, or 83% of its mean size."}}, "decomposition_in_the_gas": {"method": "Single points in Gaussian bases in our DFT code, on PBE0-D3(BJ) structures, for the single steps that a search with the learned potential OrbMol-v2 found likeliest. Saddles have transition-state theory's rates, and bonds that break without one a ceiling, from rejoining at every collision. The rates are for 10 Pa of the vapour in 100 Pa of N2, and are forward ones alone, so less is lost where the products rejoin. Surfaces, chains and routes of several steps aren't counted, and can be far faster. Against 5 measured rates of silanes' and aluminium alkyls' eliminations at high pressure, the rates were off by a mean factor of 18.1 in ωB97M-V, 19.8 in PBE0-D3(BJ) and 86.0 in r²SCAN-D4. As free-energy barriers, in ωB97M-V, 8 differences between them of over 0.2 eV (0.68 on average) were 29% off, and 100% had the right sign. So ωB97M-V missed our pass mark (tenfold, with differences under 50% off and 85% right in sign). No transition metal's rate was checked, nor the slowing at low pressure. These rates aren't in the simulation.", "Cu(acac)2": {"fastest_at_400_°C": "Cu(acac)2 → Cu(acac) + acac", "log10 of a ceiling on the calculated channels' forward rate per second at 200, 300 and 400 °C": {"ωB97M-V": [-11.2, -6.0, -2.1], "PBE0-D3(BJ)": [-11.6, -6.8, -3.0], "r²SCAN-D4": [-8.2, -4.2, -1.4], "ωB97M(2)": [-9.2, -4.1, -0.4]}}, "Al(CH3)3": {"fastest_at_400_°C": "Al(CH3)3 → Al(CH3)2 + CH3", "log10 of a ceiling on the calculated channels' forward rate per second at 200, 300 and 400 °C": {"ωB97M-V": [-21.6, -14.8, -9.9], "PBE0-D3(BJ)": [-18.9, -12.6, -8.1], "r²SCAN-D4": [-17.6, -11.4, -7.1], "ωB97M(2)": [-21.1, -14.3, -9.6], "CCSD(T)": [-20.3, -13.7, -9.0]}}}}, "simulated_growth": {"about": "Simulated every 25 °C. Growth is the metal's atoms a nm² in the last cycle, and counts from 0.15. It's unlimited, as in chemical vapour deposition, if it's over 30 or if a dose of the precursor by itself still deposits over a quarter as much after 200 to 1,900 s of it, on the shared steps, which lack any traps or routes that this cycle's add. That deposit may then still be changing, by tenfold or more. What one reactant deposits otherwise is named at about that share, and etching is a net loss of the metal. Such rates assume an endless supply of gas. Self-limited growth needn't be saturated, since the cycle may clear the residues that stop a reactant by itself. A window is where growth is self-limited, the metal's share of the deposit is within 9 at.% of the film's, the precursor doesn't go on depositing with its residues, and no foreign solid is named. One is named only if it's favoured at the end of every dose (in unlimited growth, of the precursor's), among the elements and the incomplete set of compounds, nearly all binary, that were calculated. The face also has to hold over one atom a nm² of each of its foreign elements, even if only in whole ligands, so a solid may be favoured within a window too. Of several, the one that gains most for each of its atoms is named, though another may be more stable. All four functionals put every checked deposition from a halide, a carbonyl or RuO4 too far uphill, by about half of its enthalpy's mean size, so a lack of growth, or etching, may be false even where they agree.", "doubt": "As the precursor lands, a ligand already lets go of much of its hold on the metal, so its binding includes that, and its first barriers aren't those of the whole molecule. Whether a search finds such a form is partly chance, and can make similar precursors' binding differ by over 2 eV. The precursor's carbon has no sink in the model's main runs, so any that stays shuts the face, and limits the growth by assumption. A lack of deposition by the precursor alone, or a window's upper end, is therefore no sign that it's stable. In the other limit, if its carbon can also become graphite with no barrier, which may be too easy, the precursor alone still stops up to 650 °C in rev-vdW-DF2. Other residues, or fragments that don't reach bare C, can still shut the face, so that is no sign of stability either. Near or below the simulated amounts of O*, DFT's layers rebuild the face or react, so their saturation is unsure, and a real face may go on reacting.", "rev-vdW-DF2": {"outcomes": {"50 to 300 °C": "no growth of CuAl2, with solid Al2O3 favoured", "325 to 350 °C": "no growth of CuAl2, with solid Al2O3 favoured; the co-reactant by itself, from the clean face, goes on depositing its own metal", "375 to 600 °C": "the cycles deposit an excess of the co-reactant's metal, with solid Al2O3 favoured; the co-reactant by itself, from the clean face, goes on depositing its own metal", "625 to 650 °C": "the cycles deposit an excess of the co-reactant's metal, off the film's composition, with solid Al2O3 favoured; the co-reactant by itself, from the clean face, goes on depositing its own metal"}, "°C": [100, 150, 200, 250, 300, 350, 400], "Cu in a cycle": [0.005, 0, 0, 0, 0, 0, 0], "Al in a cycle": [0, 0, 0, 0, 0.024, 0.37, 3.5], "Cu from the precursor alone, with no sink for its carbon": [0, 0, 0, 0, 0, 0, 0], "Cu from the precursor alone, if its residues can form solids, and its carbon graphite, with no barrier": [0, 0, 0, 0, 0, 0, 0], "atoms from Al(CH3)3 alone, in one dose after a long exposure of the clean face": [0, 0, 0, 0, 0.1, 1.3, 11], "still_changing_in_the_last_cycle": "125, 300 to 325 and 475 °C", "earlier_cycles_that_did_grow_where_the_last_doesn't,_if_ten_or_more": {"125 °C": 10}, "C left in broken ligands by its first dose": [12, 10, 0, 0, 0, 0, 0], "at_350_°C_where_the_cycles_give_no_growth": {"left_on_each_nm2": {"O*": 16, "Al*": 11}, "most_limiting_step": "None was confirmed. Making CH3* → CH3(g) ten times faster both ways raises the growth a few cycles later from 4.7e-06 to 3.4e-05, the most of 24 tried that pile up no residue, but that gain fades. Over the last 20 of 200 more cycles the mean growth is 2.1e-07 with that haste, and 2.5e-07 without. No other step was followed so long."}}, "r²SCAN+rVV10": {"outcomes": {"50 to 250 °C": "no growth of CuAl2, with solid Al2O3 favoured", "275 to 300 °C": "no growth of CuAl2, with solid Al2O3 favoured; the co-reactant by itself, from the clean face, goes on depositing its own metal", "325 to 650 °C": "the cycles deposit an excess of the co-reactant's metal, with solid Al2O3 favoured; the co-reactant by itself, from the clean face, goes on depositing its own metal"}, "°C": [100, 150, 200, 250, 300, 350, 400], "Cu in a cycle": [0, 0.0092, 0, 0, 0, 0, 0], "Al in a cycle": [0, 0, 0.0077, 0.028, 0.78, 8.7, 67], "Cu from the precursor alone, with no sink for its carbon": [0, 0.011, 0, 0, 0, 0, 0], "Cu from the precursor alone, if its residues can form solids, and its carbon graphite, with no barrier": [0, 0.011, 0, 0, 0, 0, 0], "atoms from Al(CH3)3 alone, in one dose after a long exposure of the clean face": [0, 0.0055, 0, 0.042, 0.79, 9.0, 72], "still_changing_in_the_last_cycle": "175, 225 to 250, 475 and 525 to 550 °C", "earlier_cycles_that_did_grow_where_the_last_doesn't,_if_ten_or_more": {"175 °C": 11}, "C left in broken ligands by its first dose": [12, 12, 10, 0, 0, 0, 0.016], "at_300_°C_where_the_cycles_give_no_growth": {"left_on_each_nm2": {"O*": 16, "Al*": 7.3}, "most_limiting_step": "Cu(acac)2* → Cu(acac)* + acac*, in the dose and purge of Cu(acac)2. Its barrier on the bare face is 0.55 eV. Made ten times faster both ways, it raises the growth a few cycles later from 1.3e-06 to 6.3e-06, the most of 14 tried that pile up no residue. Over the last 20 of 200 more cycles the mean growth is 5e-06 with that haste, and 9.2e-07 without."}}, "optB88-vdW": {"outcomes": {"50 to 300 °C": "no growth of CuAl2, with solid Al2O3 favoured", "325 to 375 °C": "no growth of CuAl2, with solid Al2O3 favoured; the co-reactant by itself, from the clean face, goes on depositing its own metal", "400 to 500 °C": "the cycles deposit an excess of the co-reactant's metal, with solid Al2O3 favoured; the co-reactant by itself, from the clean face, goes on depositing its own metal", "525 to 625 °C": "the cycles deposit an excess of the co-reactant's metal, off the film's composition, with solid Al2O3 favoured; the co-reactant by itself, from the clean face, goes on depositing its own metal", "650 °C": "the cycles deposit an excess of the co-reactant's metal, with solid Al2O3 favoured; the co-reactant by itself, from the clean face, goes on depositing its own metal"}, "°C": [100, 150, 200, 250, 300, 350, 400], "Cu in a cycle": [0, 0, 0, 0, 0, 0, 0], "Al in a cycle": [0, 0, 0, 0, 0.0057, 0.3, 2.8], "Cu from the precursor alone, with no sink for its carbon": [0, 0, 0, 0, 0, 0, 0], "Cu from the precursor alone, if its residues can form solids, and its carbon graphite, with no barrier": [0, 0, 0, 0, 0, 0, 0], "atoms from Al(CH3)3 alone, in one dose after a long exposure of the clean face": [0, 0, 0, 0, 0.02, 0.65, 6.0], "still_changing_in_the_last_cycle": "125, 325 and 500 °C", "earlier_cycles_that_did_grow_where_the_last_doesn't,_if_ten_or_more": {"150 °C": 11}, "C left in broken ligands by its first dose": [12, 11, 0, 0, 0, 0, 0], "at_375_°C_where_the_cycles_give_no_growth": {"left_on_each_nm2": {"O*": 16, "Al*": 12}, "most_limiting_step": "Cu(acac)2* → Cu(acac)* + acac*, in the dose and purge of Cu(acac)2. Its barrier on the bare face is 0.45 eV. Made ten times faster both ways, it raises the growth a few cycles later from 4.5e-06 to 2.3e-05, the most of 18 tried that pile up no residue. Over the last 20 of 200 more cycles the mean growth is 5e-06 with that haste, and 9e-07 without."}}, "RPBE": {"outcomes": {"50 to 275 °C": "no growth of CuAl2, with solid Al2O3 favoured", "300 to 575 °C": "no growth of CuAl2, with solid Al2O3 favoured; the co-reactant by itself, from the clean face, goes on depositing its own metal", "600 to 650 °C": "the cycles deposit an excess of the co-reactant's metal, with solid Al2O3 favoured; the co-reactant by itself, from the clean face, goes on depositing its own metal"}, "°C": [100, 150, 200, 250, 300, 350, 400], "Cu in a cycle": [0, 0.0091, 0, 0, 0, 0, 0], "Al in a cycle": [0, 0.0053, 0, 0, 0, 0.026, 0.02], "Cu from the precursor alone, with no sink for its carbon": [0, 0.0052, 0, 0, 0, 0, 0], "Cu from the precursor alone, if its residues can form solids, and its carbon graphite, with no barrier": [0, 0.0052, 0, 0, 0, 0, 0], "atoms from Al(CH3)3 alone, in one dose after a long exposure of the clean face": [0, 0, 0, 0.024, 0.26, 1.6, 2.2], "still_changing_in_the_last_cycle": "400 to 425, 475 to 500 and 550 to 650 °C", "C left in broken ligands by its first dose": [10, 10, 8.7, 0, 0, 0, 0], "at_400_°C_where_the_cycles_give_no_growth": {"left_on_each_nm2": {"O*": 11, "Al*": 7.2, "Cu*": 0.055}}}, "rev-vdW-DF2, if every adsorbate crowds every other": {"50 to 300 °C": "no growth of CuAl2, with solid Al2O3 favoured", "325 to 650 °C": "no growth of CuAl2, with solid Al2O3 favoured; the co-reactant by itself, from the clean face, goes on depositing its own metal"}}, "one_simulated_cycle": {"about": "Cycle 100 of rev-vdW-DF2's simulation at 400 °C, on each nm². Only the largest amounts are given.", "doses": [{"dose": "Cu(acac)2", "gases_given_off_less_taken_up": {}, "left_after_its_purge": {"O*": 16, "Al*": 11}, "change_in_solids": {}}, {"dose": "Al(CH3)3", "gases_given_off_less_taken_up": {"CH3(g)": 11, "Al(CH3)3(g)": -3.5}, "left_after_its_purge": {"O*": 16, "Al*": 11}, "change_in_solids": {"Al(s)": 3.5}}]}, "simulated_window_up_to_400_°C": {"rev-vdW-DF2": "none", "r²SCAN+rVV10": "none", "optB88-vdW": "none", "RPBE": "none", "agreement": "No functional has one.", "rev-vdW-DF2, if every adsorbate crowds every other": "none"}}